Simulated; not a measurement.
{"formula": "LaMgIn", "space_group": "Imma", "property": "relaxed structure and formation energy", "method": {"name": "r²SCAN", "program": "dft", "known_error": "On alloys and other crystals with few anions or none in our tests, it missed measured formation enthalpies by 0.05 eV per atom and volumes by 1.5% on average. Its competing phases and elements may have used any of our builds. Put on one zero, their energies agreed within 0.13 meV per atom in nine of ten, but about one magnetic run in fifty ended in another state."}, "notes": ["A learned potential took the relaxation's first steps, and DFT finished it. No distortion of lower symmetry was looked for, except any that an order of spins or orbitals brings, so the crystal may be unstable against one.", "The hull is built from a list of measured and predicted phases of these elements, in the same method. Most of those were relaxed by a learned potential and then loosely by DFT, which in a few left the potential's cell as it was.", "The states at the Fermi level are averaged over about 0.1 eV.", "The formation energy is relative to double hcp La, hcp Mg and tetragonal In."], "values": {"formation_energy_eV_per_atom": -0.491, "energy_above_hull_meV_per_atom": 51, "cohesive_energy_eV_per_atom": 3.17, "band_gap_eV": 0.0, "states_at_fermi_level_per_eV_per_atom": 0.52, "unenhanced_sommerfeld_coefficient_mJ_per_K2_per_mol_of_atoms": 1.23, "density_g_per_cm3": 5.69, "volume_Å3_per_atom": 27.06, "magnetic_order": "none", "dimensions_of_bonding": 3, "is_polar": false, "nearest_neighbours_Å": {"Mg–Mg": 2.98, "Mg–In": 3.05, "La–In": 3.5}, "neighbours": {"La": "6 In (2 at 3.50 and 4 at 3.57 Å), 4 La (2 at 3.56 and 2 at 3.95 Å) and 6 Mg (2 at 3.63 and 4 at 3.65 Å)", "Mg": "2 Mg at 2.98 Å, 4 In at 3.05 Å and 6 La (2 at 3.63 and 4 at 3.65 Å) [icosahedron]", "In": "4 Mg at 3.05 Å, 2 In at 3.18 Å and 6 La (2 at 3.50 and 4 at 3.57 Å) [icosahedron]"}, "lowest_mixture_of_other_formulas": [{"formula": "La3Mg4In4", "space_group": "Immm", "share_of_atoms": 0.733, "formation_energy_eV_per_atom": -0.523, "structure_is_from": "Alexandria"}, {"formula": "La5In3", "space_group": "I4/mcm", "share_of_atoms": 0.178, "formation_energy_eV_per_atom": -0.547, "structure_is_by_analogy": true}, {"formula": "LaMg3", "space_group": "Fm-3m", "share_of_atoms": 0.089, "formation_energy_eV_per_atom": -0.152, "structure_is_from": "the Materials Project"}], "energy_above_that_mixture_meV_per_atom": 3}, "structure": {"cell": {"a": 5.962, "b": 6.364, "c": 8.558}, "sites": [["La", "4e", 0, 0.25, 0.6363], ["Mg", "4c", 0.25, 0.25, 0.25], ["In", "4a", 0, 0, 0]], "relaxed_in": "r²SCAN", "before_relaxation": {"source": "a calculated one from the Open Quantum Materials Database", "space_group": "Imma", "cell": {"a": 5.965, "b": 6.355, "c": 8.564}, "sites": [["La", "4e", 0, 0.25, 0.636], ["Mg", "4c", 0.25, 0.25, 0.25], ["In", "4a", 0, 0, 0]]}}, "notes_on_the_results": {"notes": ["The crystal lies 51 meV per atom above another structure of this formula, one built by analogy with a form of PrMgIn, in space group P-62m. That structure has a formation energy of −0.542 eV per atom and 28.7 Å³ per atom, and is listed with 9 atoms in its primitive cell. On its own mesh of k-points, that structure's gap is zero in r²SCAN.", "No lower state came from starting with parallel or opposed spins."]}, "run_times": {"relaxation_and_ground_state": ["The learned potential PET-MAD, first guess at the structure, which DFT may not use (6 atoms): 11 s on 4 vCPUs (AMD EPYC).", "r²SCAN single point, 10 runs: from 7 s (6 atoms, 6×6×6 k-mesh, light settings) to 28 s (12 atoms, 96 k-points, spin-polarised, light settings) on 4 vCPUs (Intel Xeon), summing to 2.9 min.", "r²SCAN single point, 2 runs (12 atoms, 108 k-points, spin-polarised, light settings): 12 to 13 s each on 16 vCPUs (Intel Xeon).", "r²SCAN relaxation (6 atoms, 288 k-points, 5 steps): 7 s on 16 vCPUs (Intel Xeon).", "r²SCAN single point with band energies (6 atoms, 288 k-points, bands at 244 k-points): 10 s on 16 vCPUs (Intel Xeon).", "Together these used 24 vCPU-minutes."]}}